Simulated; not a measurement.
{"formula": "TiTa", "space_group": "P4/mmm", "property": "electric field gradients and quadrupole couplings", "method": {"name": "r²SCAN", "program": "dft", "known_error": "In our tests on 74 crystals, none a known magnet or with a U, 83 quadrupole couplings lay typically 10% from the measured ones, but small ones can be far off, and in four salts with nearly degenerate d orbitals Fe's Mössbauer splittings were mostly 1.6 to 3 times too large."}, "notes": ["The gradients are for atoms at rest. Vzz is the tensor's principal value of largest size. A coupling is the size of eQVzz/h, for the isotope's tabulated quadrupole moment Q (Stone, IAEA, INDC(NDS)-0833, 2021). A site's number counts its element's sites in the structure's order.", "Spin–orbit coupling is left out, which can move the gradients at and beside Ta. In our tests it moved some heavy elements' by next to nothing, and Bi's in Bi₂Se₃ by over half.", "The gradients are those of the magnetic state, whose order, uneven filling of the orbitals or slight distortion can give a site a gradient or an asymmetry that the structure's symmetry forbids. Where it makes a site's atoms differ, the largest is given. An NQR line leaves out the hyperfine field of that order, which would split it.", "The remaining notes are on the crystal's structure and ground state.", "r²SCAN can give a metal moments that are too large, or that the real one lacks, and can choose the wrong order."], "caution": "Some of these results are doubtful; see the notes after them.", "structure": {"cell": {"a": 4.653, "c": 6.537}, "sites": [["Ti", "2e", 0, 0.5, 0.5], ["Ti", "2g", 0, 0, 0.2399], ["Ta", "2f", 0, 0.5, 0], ["Ta", "2h", 0.5, 0.5, 0.2498]], "relaxed_in": "r²SCAN", "starting_structure": "a calculated one from the Open Quantum Materials Database"}, "values": {"sites": {"Ti1": {"Vzz_1e21_V_per_m2": 2.32, "asymmetry": 0.77, "Vzz_axis": "at right angles to c", "isotope": "49Ti", "quadrupole_coupling_size_MHz": 13.9, "highest_NQR_line_MHz": 2.79}, "Ti2": {"Vzz_1e21_V_per_m2": 0.62, "asymmetry": 0.0, "Vzz_axis": "along c (towards a neighbouring Ti)", "isotope": "49Ti", "quadrupole_coupling_size_MHz": 3.73, "highest_NQR_line_MHz": 0.798}, "Ta1": {"Vzz_1e21_V_per_m2": -10.5, "asymmetry": 0.33, "isotope": "181Ta", "quadrupole_coupling_size_MHz": 804, "highest_NQR_line_MHz": 171}, "Ta2": {"Vzz_1e21_V_per_m2": -5.18, "asymmetry": 0.0, "isotope": "181Ta", "quadrupole_coupling_size_MHz": 397, "highest_NQR_line_MHz": 85.1}}}, "ground_state": {"method": "r²SCAN", "program": "dft", "energy_above_hull_meV_per_atom": 79, "magnetic_order": "antiferromagnetic"}, "notes_on_the_results": {"notes": ["At Ta1 and Ta2, a coarser mesh of k-points may change the gradient by up to a quarter, or by 0.04 × 10²¹ V/m² where it is small.", "The remaining notes are on the crystal's structure and ground state.", "Another structure of this formula, one from OQMD in space group P2_1/m, lies 22 meV per atom below the crystal."]}, "run_times": {"this_property": ["r²SCAN single point with electric field gradients, 2 runs (16 atoms, spin-polarised): 22 s (726 k-points) and 46 s (324 k-points) on 16 vCPUs."]}}